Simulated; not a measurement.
{"formula": "GaPSe2S2", "space_group": "P1", "property": "lattice thermal conductivity", "of": {"temperature_K": 300}, "method": {"name": "the phonons' Boltzmann equation with three-phonon, four-phonon and isotope scattering, and wave-like tunnelling between branches, on forces from r²SCAN+rVV10", "program": "The DFT code, phono3py 4.13 and FourPhonon 1.3, with our own scripts for the force constants", "known_error": "In our test of r²SCAN near 300 K on 44 crystals that are bonded in three dimensions, it lay typically 13% above single crystals' measured values and 50% above polycrystals', and one in ten was off by a factor of 2."}, "notes": ["Se and S are ordered here on sites with like surroundings, over which a real sample may mix them at random. The conductivity is the ordered model's. Scattering by disorder is left out, so the disordered alloy's may be several times lower, above all where it mixes unlike masses.", "The conductivity is a mean over directions, for the perfect lattice as it is at 0 K, whether or not that survives to this temperature.", "The force constants were fitted to the forces in 296 randomly displaced supercells, with Born charges found by perturbation theory with r²SCAN.", "The strongest bonds set the cubic forces' share, which says little of a loosely held atom.", "The carriers' medians are weighted by the heat that each mode carries, and that of the free path needn't be the product of the other two. These medians follow whichever modes still carry the heat, so more scattering can raise them.", "Branches are counted from the lowest at each wavevector.", "The phonons' mesh has 2,197 wavevectors, and a listed mode's share of the heat is that of all its equivalent wavevectors together. The modes nearest Γ also stand for the longer waves that the mesh misses, so their shares, and those of the lowest frequencies, depend on the mesh.", "Tunnelling between branches is in the conductivity, and is left out of the shares of the heat and of the medians.", "The grains' walls are taken to scatter every phonon. The values by axis within one grain include tunnelling.", "An element's sites are numbered in the order in which the structure lists them.", "Wavevectors q are in the reciprocal axes of the conventional cell.", "The remaining notes are on the crystal's structure and ground state.", "The gap in r²SCAN+rVV10 is typically 20 to 30% too narrow, by our tests."], "structure": {"cell": {"a": 5.628, "b": 5.631, "c": 5.941, "alpha": 117, "beta": 117.19, "gamma": 90.33}, "sites": [["Ga", "1a", 0, 0, 0], ["P", "1a", 0.2349, 0.7563, 0.4998], ["Se", "1a", 0.3641, 0.4119, 0.2489], ["Se", "1a", 0.5903, 0.123, 0.7521], ["S", "1a", 0.1395, 0.6455, 0.7394], ["S", "1a", 0.897, 0.8554, 0.2585]], "relaxed_in": "r²SCAN+rVV10", "starting_structure": "a calculated one from the Open Quantum Materials Database"}, "values": {"conductivity_W_per_m_K": 5.5, "conductivity_by_axis_W_per_m_K": {"a": 4.8, "b": 4.6, "c": 5.9}, "principal_conductivities_W_per_m_K": [4.6, 4.9, 7.0], "isotopically_pure_conductivity_W_per_m_K": 5.6, "conductivity_in_100_nm_grains_W_per_m_K": 3.3, "conductivity_by_axis_within_one_100_nm_grain_W_per_m_K": {"a": 2.9, "b": 2.8, "c": 3.5}, "frequency_below_which_heat_is_carried_in_100_nm_grains_cm-1": {"50%": 50, "90%": 101}, "percent_of_heat_by_the_lowest_three_branches_in_100_nm_grains": 83, "lattice_thermal_diffusivity_mm2_per_s": 3.6, "isochoric_heat_capacity_MJ_per_m3_K": 1.53, "heat_carriers": {"median_free_path_nm": 58, "median_speed_km_per_s": 2.3, "median_lifetime_ps": 24, "percent_of_heat_capacity_that_carries_half_the_heat": 1.5}, "frequency_below_which_heat_is_carried_cm-1": {"50%": 42, "90%": 81}, "percent_of_heat_by_frequency_cm-1": {"0 to 20": 12, "20 to 40": 34, "40 to 60": 34, "60 to 80": 10, "80 to 100": 4, "100 to 120": 2, "over 120": 4}, "percent_of_heat_by_branch": {"1": 36, "2": 29, "3": 24, "4": 2, "5": 3, "6": 2, "7 to 18": 4}, "modes_that_carry_the_most_heat": [{"branch": 3, "at": "q = (0, 0, 1/13)", "equivalent_wavevectors": 2, "frequency_cm-1": 21, "speed_km_per_s": 3.8, "lifetime_ps": 140, "percent_of_heat": 1.7}, {"branch": 3, "at": "q = (1/13, 0, 0)", "equivalent_wavevectors": 2, "frequency_cm-1": 22, "speed_km_per_s": 4.1, "lifetime_ps": 74, "percent_of_heat": 1.1}, {"branch": 1, "at": "q = (1/13, 0, −1/13)", "equivalent_wavevectors": 2, "frequency_cm-1": 10, "speed_km_per_s": 2.4, "lifetime_ps": 190, "percent_of_heat": 1.0}, {"branch": 3, "at": "q = (1/13, 0, −1/13)", "equivalent_wavevectors": 2, "frequency_cm-1": 24, "speed_km_per_s": 4.5, "lifetime_ps": 53, "percent_of_heat": 0.9}, {"branch": 3, "at": "q = (0, 1/13, 0)", "equivalent_wavevectors": 2, "frequency_cm-1": 22, "speed_km_per_s": 4.1, "lifetime_ps": 62, "percent_of_heat": 0.9}, {"branch": 1, "at": "q = (0, 1/13, −1/13)", "equivalent_wavevectors": 2, "frequency_cm-1": 9, "speed_km_per_s": 2.1, "lifetime_ps": 230, "percent_of_heat": 0.9}, {"branch": 3, "at": "q = (0, 1/13, −1/13)", "equivalent_wavevectors": 2, "frequency_cm-1": 24, "speed_km_per_s": 4.4, "lifetime_ps": 53, "percent_of_heat": 0.9}, {"branch": 1, "at": "q = (1/13, 0, 0)", "equivalent_wavevectors": 2, "frequency_cm-1": 10, "speed_km_per_s": 2.4, "lifetime_ps": 160, "percent_of_heat": 0.8}], "heat_capacity_weighted_anharmonic_linewidth_percent_of_frequency": 0.98, "cubic_forces_at_classical_thermal_displacements_percent_of_harmonic": 16, "four_phonon_percent_of_heat_carrying_phonons_scattering": 10, "tunnelling_percent_of_conductivity": 1}, "ground_state": {"method": "r²SCAN+rVV10", "program": "dft", "energy_above_hull_meV_per_atom": 2, "magnetic_order": "none"}, "notes_on_the_results": {"notes": ["The direction of the lowest principal value lies 15° from b.", "The conductivity would be 13% higher without four-phonon scattering, and 1% lower in the relaxation-time approximation.", "Our own correction for the longest sound waves, which phono3py's mesh samples poorly, gives 8% of the conductivity.", "By the fitted force constants, the lowest optical mode at Γ is 77 cm⁻¹, with 77% of its kinetic energy on Se (44% on Se2 and 33% on Se1) and 14% on S; and the lowest mode of the waves that double the cell, at q = (0, 1/2, 1/2), is 39 cm⁻¹, with 58% of its kinetic energy on Se (33% on Se1 and 25% on Se2), 22% on Ga and 12% on S (11% on S1). Under 40 cm⁻¹ the fit can be off by tens of cm⁻¹, and can hide a weak instability. A mode can be low because its atoms are heavy, so these shares needn't show which atom is held most loosely.", "A separate calculation of its harmonic spectrum, by frozen waves, found no imaginary mode at its own wavevectors."]}, "run_times": {"this_property": ["Drawing of randomly displaced supercells: 2 s on 4 vCPUs (AMD EPYC).", "r²SCAN+rVV10 single point, 94 runs: from 7 s to 15 s (both of those: 30 atoms, 12 k-points) on 16 vCPUs, summing to 14 min.", "r²SCAN+rVV10 single point, 206 runs: from 10 s (18 atoms, 12 k-points) to 22 s (30 atoms, 2×2×2 k-mesh) on 4 vCPUs (AMD EPYC), summing to 52 min.", "r²SCAN DFPT permittivity and Born charges with their ground state (6 atoms, 120 k-points, further k-points of its own for the field's response): 19 s on 16 vCPUs (Intel Xeon).", "phono3py and FourPhonon, phonon Boltzmann transport with three-phonon scattering and randomly sampled four-phonon processes, after a fit of force constants to given forces (6 atoms, 2,197 three-phonon q-points): 11 min on 16 vCPUs (AMD EPYC).", "Together these used 10 vCPU-hours."]}}